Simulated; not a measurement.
{"formula": "Sc2NiPdBi2", "space_group": "Pm", "property": "orbital make-up of the electronic states", "method": {"name": "r²SCAN, with Löwdin's projections of the states", "program": "our DFT code", "known_error": "In our tests on 61 crystals, our DFT code and VASP agreed within 0.05 eV on a centre and 1 point on a share nine times in ten, but another choice of orbitals often changes a share by 10 to 60% of itself, and typically moves a centre by 0.1 eV, or by 0.3 for an early metal's d and 0.7 for a metal's p."}, "notes": ["Our DFT code projects the states on free atoms' orbitals, made orthogonal by Löwdin's method, and our own script averages over energy, so counts and shares are approximate.", "A shell's centre is the mean energy of the middle 80% of its filled states, over all its element's atoms, and its marks are the means around their 10% and 90% points. Its count includes its share of the bonds, so a formally empty shell has one too.", "Energies are from the valence-band top, and states are counted down to −12 eV, or −17 for Sc 3d, Bi 6s and Bi 6p. A shell may have gaps between its marks, so its centre is a mean and needn't be a level. Weight in a distant band can pull a mark far out, and the centre too.", "The shares of the highest filled and the lowest empty state are means over any states that are degenerate with them. Those within 0.3 eV can differ, since a flatter band nearby can outweigh that state.", "The rest of the states lies in shells that aren't named, such as most elements' outer s, or in no orbital, as between the atoms. Most metals' empty p shells aren't projected on, so their neighbours' counts and shares take in part of that weight.", "The d shell of Sc is wide enough to take in part of the neighbours' states, so its weight in the filled states can be too high.", "These states are calculated without spin–orbit coupling, which would split Bi 6p, and could mix or swap the make-up of the band edges.", "The remaining notes are on the crystal's structure and ground state.", "Without spin–orbit coupling, the gap in r²SCAN of a compound of Pb, Bi or Po can be far wider than the real one, as it is in PbTe and Bi₂Te₃."], "structure": {"cell": {"a": 7.78, "b": 4.478, "c": 14.883, "beta": 99.83}, "sites": [["Sc", "1a", 0, 0, 0], ["Sc", "1a", 0.2452, 0, 0.7516], ["Sc", "1a", 0.4934, 0, 0.502], ["Sc", "1a", 0.7467, 0, 0.245], ["Sc", "1b", 0.0014, 0.5, 0.503], ["Sc", "1b", 0.2458, 0.5, 0.2451], ["Sc", "1b", 0.5003, 0.5, 0.0018], ["Sc", "1b", 0.7556, 0.5, 0.7543], ["Ni", "1a", 0.1854, 0, 0.5652], ["Ni", "1a", 0.6869, 0, 0.0623], ["Ni", "1a", 0.94, 0, 0.8154], ["Ni", "1b", 0.1862, 0.5, 0.0615], ["Pd", "1a", 0.4319, 0, 0.309], ["Pd", "1b", 0.4363, 0.5, 0.8144], ["Pd", "1b", 0.6859, 0.5, 0.566], ["Pd", "1b", 0.9361, 0.5, 0.3096], ["Bi", "1a", 0.1237, 0, 0.3811], ["Bi", "1a", 0.3711, 0, 0.1181], ["Bi", "1a", 0.635, 0, 0.879], ["Bi", "1a", 0.8834, 0, 0.6311], ["Bi", "1b", 0.118, 0.5, 0.8783], ["Bi", "1b", 0.3636, 0.5, 0.6243], ["Bi", "1b", 0.6234, 0.5, 0.3755], ["Bi", "1b", 0.8726, 0.5, 0.1188]], "relaxed_in": "r²SCAN", "starting_structure": "a calculated one from the Open Quantum Materials Database"}, "values": {"filled_shells": {"Sc 3d": {"electrons_per_atom": 1.8, "centre_eV": -2.43, "lower_mark_eV": -6.1, "upper_mark_eV": -0.8}, "Ni 3d": {"electrons_per_atom": 9.0, "centre_eV": -2.26, "lower_mark_eV": -3.3, "upper_mark_eV": -1.5}, "Pd 4d": {"electrons_per_atom": 9.3, "centre_eV": -4.05, "lower_mark_eV": -5.0, "upper_mark_eV": -2.7}, "Bi 6s": {"electrons_per_atom": 1.7, "centre_eV": -11.85, "lower_mark_eV": -12.3, "upper_mark_eV": -8.8}, "Bi 6p": {"electrons_per_atom": 3.8, "centre_eV": -3.53, "lower_mark_eV": -5.5, "upper_mark_eV": -1.3}}, "shares_within_0.3_eV_of_the_valence_band_top_percent": {"Sc 3d": 68, "Bi 6p": 19, "Ni 3d": 3, "Pd 4d": 2, "the rest": 7}, "shares_within_0.3_eV_of_the_conduction_band_bottom_percent": {"Sc 3d": 57, "Ni 3d": 18, "Bi 6p": 12, "Pd 4d": 6, "the rest": 7}, "shares_of_the_highest_filled_state_percent": {"Sc 3d": 80, "Bi 6p": 11, "the rest": 8}, "shares_of_the_lowest_empty_state_percent": {"Sc 3d": 55, "Ni 3d": 23, "Bi 6p": 12, "Pd 4d": 5, "the rest": 5}}, "ground_state": {"method": "r²SCAN", "program": "our DFT code", "energy_above_hull_meV_per_atom": 9, "magnetic_order": "none"}, "run_times": {"this_property": ["Our DFT code, r²SCAN single point with density of states (24 atoms, 120 k-points, 416-point k-mesh for the density of states): 8.4 min on 16 vCPUs (Intel Xeon)."]}}